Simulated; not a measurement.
{"formula": "Li3Cu4F12", "space_group": "Im-3", "property": "electric field gradients and quadrupole couplings", "method": {"name": "r²SCAN", "program": "dft", "known_error": "In our tests on 74 crystals, none a known magnet or with a U, 83 quadrupole couplings lay typically 10% from the measured ones, but small ones can be far off, and in four salts with nearly degenerate d orbitals Fe's Mössbauer splittings were mostly 1.6 to 3 times too large."}, "notes": ["The gradients are for atoms at rest. Vzz is the tensor's principal value of largest size. A coupling is the size of eQVzz/h, for the isotope's tabulated quadrupole moment Q (Stone, IAEA, INDC(NDS)-0833, 2021).", "The gradients are those of the magnetic state, whose order, uneven filling of the orbitals or slight distortion can give a site a gradient or an asymmetry that the structure's symmetry forbids. Where it makes a site's atoms differ, the largest is given. An NQR line leaves out the hyperfine field of that order, which would split it.", "The remaining notes are on the crystal's structure and ground state.", "Without a U, r²SCAN can turn an insulating oxide or halide with moments into a metal.", "r²SCAN can give a metal moments that are too large, or that the real one lacks, and can choose the wrong order."], "caution": "Some of these results are doubtful; see the notes after them.", "values": {"sites": {"Li": {"Vzz_1e21_V_per_m2": 0.29, "asymmetry": 0.03, "isotope": "7Li", "quadrupole_coupling_size_MHz": 0.279, "highest_NQR_line_MHz": 0.14}, "Cu": {"Vzz_1e21_V_per_m2": -0.6, "asymmetry": 0.0, "Vzz_axis": "along ⟨111⟩", "isotope": "63Cu", "quadrupole_coupling_size_MHz": 3.21, "highest_NQR_line_MHz": 1.61}, "F": {"Vzz_1e21_V_per_m2": 12.5, "asymmetry": 0.41}}}, "structure": {"cell": {"a": 7.412}, "sites": [["Li", "6b", 0, 0.5, 0.5], ["Cu", "8c", 0.25, 0.25, 0.25], ["F", "24g", 0, 0.1868, 0.3131]], "relaxed_in": "r²SCAN", "starting_structure": "a calculated one from the Alexandria database"}, "ground_state": {"method": "r²SCAN", "program": "dft", "energy_above_hull_meV_per_atom": 37, "magnetic_order": "ferromagnetic", "kind_of_order_is_decided_in_this_method": false}, "notes_on_the_results": {"notes": ["Among the atoms of Cu, Vzz lies along 4 different directions.", "By Löwdin's projections, Cu's d orbitals hold 9.07 electrons, and dxy + dx²−y² − (dxz + dyz)/2 − dz² is −0.03, with z along the axis of Vzz. These counts move charge from anions to cations, so they compare only between sites with like neighbours, and to about 0.03 electron. A positive imbalance makes Vzz more positive, but uneven p orbitals, which aren't counted, often outweigh it.", "At Li and F, a coarser mesh of k-points may change the gradient by up to a quarter, or by 0.04 × 10²¹ V/m² where it is small.", "The remaining notes are on the crystal's structure and ground state.", "The magnetic order is undecided, since the lowest states are too close to rank with confidence.", "The Cu ions lie on a symmetry axis and, by a rough count from the net moment, may have their d level partly filled, and no run started from a Jahn–Teller distortion that alternates from ion to ion. So r²SCAN could have missed a gap that needs such a distortion, or an order of the orbitals or charges."]}, "run_times": {"this_property": ["r²SCAN single point with electric field gradients, 2 runs (19 atoms, spin-polarised): 15 s (864 k-points) and 23 s (8×8×8 k-mesh) on 16 vCPUs.", "r²SCAN single point (19 atoms, 8×8×8 k-mesh, spin-polarised): 35 s on 16 vCPUs (Intel Xeon).", "Together these used 19 vCPU-minutes."]}}